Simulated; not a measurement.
{"formula": "Zr3SiN", "space_group": "Cmcm", "property": "Bader charges", "method": {"name": "r²SCAN, with Bader's analysis of the density", "program": "our DFT code", "known_error": "In our tests on over 100 crystals, our DFT code's and VASP's mean charges of an element differed by 0.01 e in the median, and by about 0.3 e at most, in perchlorates, where our DFT code's match a calculation with all the electrons."}, "notes": ["A Bader charge is not an oxidation state: in a salt it's usually smaller, and in an alloy it also counts how the atoms share the space.", "Our own script averages the atoms' charges, and gives any maximum of the density on a bond between two like atoms of a non-metal or metalloid to those atoms.", "Electrons between the atoms, as in an electride, count as an atom's unless the density has a maximum there."], "values": {"mean_charges_e": {"Zr": 1.31, "Si": -1.99, "N": -1.93}, "mean_basin_volumes_Å3": {"Zr": 15.4, "Si": 24.4, "N": 12.6}}, "structure": {"cell": {"a": 3.473, "b": 11.118, "c": 8.604}, "sites": [["Zr", "4c", 0, 0.0594, 0.25], ["Zr", "8f", 0, 0.3689, 0.0528], ["Si", "4c", 0, 0.7465, 0.25], ["N", "4a", 0, 0, 0]], "relaxed_in": "r²SCAN", "starting_structure": "a calculated one, made by putting other elements into a structure from the Materials Project or the Crystallography Open Database and relaxing it with the learned potential PET-OMat"}, "ground_state": {"method": "r²SCAN", "program": "our DFT code", "energy_above_hull_meV_per_atom": 0, "magnetic_order": "none"}, "run_times": {"this_property": ["Our DFT code, r²SCAN single point with Bader charges (10 atoms, 576 k-points): 26 s on 4 vCPUs (AMD EPYC)."]}}